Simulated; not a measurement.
{"formula": "Y5Ge2Bi2", "space_group": "Cmce", "property": "orbital make-up of the electronic states", "method": {"name": "r²SCAN+rVV10, with Löwdin's projections of the states", "program": "our DFT code", "known_error": "In our tests on 61 crystals, our DFT code and VASP agreed within 0.05 eV on a centre and 1 point on a share nine times in ten, but another choice of orbitals often changes a share by 10 to 60% of itself, and typically moves a centre by 0.1 eV, or by 0.3 for an early metal's d and 0.7 for a metal's p."}, "notes": ["Our DFT code projects the states on free atoms' orbitals, made orthogonal by Löwdin's method, and our own script averages over energy, so counts and shares are approximate.", "A shell's centre is the mean energy of the middle 80% of its filled states, over all its element's atoms, and its marks are the means around their 10% and 90% points. Its count includes its share of the bonds, so a formally empty shell has one too.", "Energies are from the Fermi level, and states are counted down to −17 eV. A shell may have gaps between its marks, so its centre is a mean and needn't be a level. Weight in a distant band can pull a mark far out, and the centre too.", "Densities of states are of both spins, and are converged to about 5%, except beside narrow peaks and in dips. Those at the Fermi level are averaged over about 0.1 eV, so beside a steep edge they take in its tail.", "The rest of the states lies in shells that aren't named, such as most elements' outer s, or in no orbital, as between the atoms. Most metals' empty p shells aren't projected on, so their neighbours' counts and shares take in part of that weight.", "The d shell of Y is wide enough to take in part of the neighbours' states, so its weight in the filled states and at the Fermi level can be too high.", "These states are calculated without spin–orbit coupling, which would split Bi 6p."], "values": {"filled_shells": {"Y 4d": {"electrons_per_atom": 2.0, "centre_eV": -2.44, "lower_mark_eV": null, "upper_mark_eV": -0.5}, "Ge 4s": {"electrons_per_atom": 1.4, "centre_eV": -8.64, "lower_mark_eV": -9.3, "upper_mark_eV": -7.1}, "Ge 4p": {"electrons_per_atom": 3.2, "centre_eV": -2.44, "lower_mark_eV": -4.0, "upper_mark_eV": -1.3}, "Bi 6s": {"electrons_per_atom": 1.6, "centre_eV": -11.35, "lower_mark_eV": -11.7, "upper_mark_eV": -10.3}, "Bi 6p": {"electrons_per_atom": 3.8, "centre_eV": -2.84, "lower_mark_eV": -4.2, "upper_mark_eV": -1.5}}, "states_at_the_fermi_level_per_eV_per_atom": 0.67, "mean_states_per_eV_per_atom_in_ranges_from_the_fermi_level": {"−1.5 to 0 eV": 0.34, "−0.3 to 0 eV": 0.39, "0 to 0.3 eV": 0.83, "0 to 1.5 eV": 0.71}, "shares_at_the_fermi_level_percent": {"Y 4d": 89, "Ge 4p": 2, "Bi 6p": 2, "the rest": 6}, "states_at_the_fermi_level_per_eV_per_atom_of_its_element": {"Y 4d": 1.09, "Ge 4s": 0.005, "Ge 4p": 0.068, "Bi 6s": 0.007, "Bi 6p": 0.068}}, "structure": {"cell": {"a": 15.25, "b": 7.982, "c": 7.998}, "sites": [["Y", "4a", 0, 0, 0], ["Y", "16g", 0.1238, 0.1604, 0.3396], ["Ge", "8f", 0, 0.1439, 0.6424], ["Bi", "8d", 0.2054, 0, 0]], "relaxed_in": "r²SCAN+rVV10", "starting_structure": "a calculated one from the Alexandria database"}, "ground_state": {"method": "r²SCAN+rVV10", "program": "our DFT code", "energy_above_hull_meV_per_atom": 5, "magnetic_order": "none"}, "notes_on_the_results": {"notes": ["Part of Y 4d lies far down, among the s bands, which pull its lower mark down to −7.2 eV, so that isn't given as a value.", "Within 1.5 eV of the Fermi level the density of states, per eV and atom and averaged over about 0.1 eV, is highest (0.88) at +0.40 eV. Within 1.5 eV of the Fermi level it is lowest (0.073) at −0.35 eV."]}, "run_times": {"this_property": ["Our DFT code, r²SCAN+rVV10 single point with density of states (18 atoms, 5×5×5 k-mesh, 900-point k-mesh for the density of states): 83 s on 16 vCPUs (AMD EPYC)."]}}